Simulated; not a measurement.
{"formula": "La2TiN3", "space_group": "C2/c", "property": "orbital make-up of the electronic states", "method": {"name": "r²SCAN, with Löwdin's projections of the states", "program": "our DFT code", "known_error": "In our tests on 61 crystals, our DFT code and VASP agreed within 0.05 eV on a centre and 1 point on a share nine times in ten, but another choice of orbitals often changes a share by 10 to 60% of itself, and typically moves a centre by 0.1 eV, or by 0.3 for an early metal's d and 0.7 for a metal's p."}, "notes": ["Our DFT code projects the states on free atoms' orbitals, made orthogonal by Löwdin's method, and our own script averages over energy, so counts and shares are approximate.", "A shell's centre is the mean energy of the middle 80% of its filled states, over all its element's atoms, and its marks are the means around their 10% and 90% points. Its count includes its share of the bonds, so a formally empty shell has one too.", "What a shell has below the lowest energy that is counted, as in the 2s bands of N, O and F, is left out, so its count can be short.", "Energies are from the Fermi level, and states are counted down to −12 eV. A shell may have gaps between its marks, so its centre is a mean and needn't be a level. Weight in a distant band can pull a mark far out, and the centre too.", "Densities of states are of both spins, and are converged to about 5%, except beside narrow peaks and in dips. Those at the Fermi level are averaged over about 0.1 eV, so beside a steep edge they take in its tail.", "The rest of the states lies in shells that aren't named, such as most elements' outer s, or in no orbital, as between the atoms. Most metals' empty p shells aren't projected on, so their neighbours' counts and shares take in part of that weight.", "The d shell of La is wide enough to take in part of the neighbours' states, so its weight in the filled states and at the Fermi level can be too high.", "The f shell of La is empty in the free atom, so its count is mixed in from other states, and its weight in the filled states and at the Fermi level depends much on the projection."], "values": {"filled_shells": {"La 5d": {"electrons_per_atom": 1.5, "centre_eV": -3.34, "lower_mark_eV": -4.9, "upper_mark_eV": -0.3}, "La 4f": {"electrons_per_atom": 0.2, "centre_eV": -3.08, "lower_mark_eV": -4.5, "upper_mark_eV": -0.8}, "Ti 3d": {"electrons_per_atom": 2.3, "centre_eV": -3.97, "lower_mark_eV": -5.0, "upper_mark_eV": -1.6}, "N 2p": {"electrons_per_atom": 4.0, "centre_eV": -3.74, "lower_mark_eV": -4.9, "upper_mark_eV": -2.7}}, "states_at_the_fermi_level_per_eV_per_atom": 0.36, "mean_states_per_eV_per_atom_in_ranges_from_the_fermi_level": {"−1.5 to 0 eV": 0.11, "−0.3 to 0 eV": 0.34, "0 to 0.3 eV": 0.38, "0 to 1.5 eV": 0.56}, "shares_at_the_fermi_level_percent": {"La 5d": 54, "Ti 3d": 25, "N 2p": 9, "La 4f": 7, "the rest": 5}, "states_at_the_fermi_level_per_eV_per_atom_of_its_element": {"La 5d": 0.58, "La 4f": 0.079, "Ti 3d": 0.54, "N 2p": 0.065}}, "structure": {"cell": {"a": 5.664, "b": 11.15, "c": 12.224, "beta": 93}, "sites": [["La", "8f", 0.2312, 0.1129, 0.4273], ["La", "8f", 0.2281, 0.2009, 0.852], ["Ti", "8f", 0.2204, 0.4975, 0.8319], ["N", "4e", 0, 0.6142, 0.25], ["N", "4e", 0, 0.9966, 0.25], ["N", "8f", 0.1775, 0.3334, 0.3716], ["N", "8f", 0.2159, 0.0973, 0.0408]], "relaxed_in": "r²SCAN", "starting_structure": "a calculated one from the Alexandria database"}, "ground_state": {"method": "r²SCAN", "program": "our DFT code", "energy_above_hull_meV_per_atom": 23, "magnetic_order": "none"}, "notes_on_the_results": {"notes": ["Within 1.5 eV of the Fermi level the density of states, per eV and atom and averaged over about 0.1 eV, is highest (0.80) at the upper end of that range. Unaveraged, it is under 0.002, as in a gap or a very light band, from about −2.23 to −0.73 eV."]}, "run_times": {"this_property": ["Our DFT code, r²SCAN single point with density of states (24 atoms, 147 k-points, 1,014-point k-mesh for the density of states): 1.8 min on 16 vCPUs (AMD EPYC)."]}}